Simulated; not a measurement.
{"formula": "C24H16Cl4I2N4O4Ru2", "space_group": "P-1", "property": "orbital make-up of the electronic states", "method": {"name": "r²SCAN+rVV10, with Löwdin's projections of the states", "program": "our DFT code", "known_error": "In our tests on 61 crystals, our DFT code and VASP agreed within 0.05 eV on a centre and 1 point on a share nine times in ten, but another choice of orbitals often changes a share by 10 to 60% of itself, and typically moves a centre by 0.1 eV, or by 0.3 for an early metal's d and 0.7 for a metal's p."}, "notes": ["Our DFT code projects the states on free atoms' orbitals, made orthogonal by Löwdin's method, and our own script averages over energy, so counts and shares are approximate.", "A shell's centre is the mean energy of the middle 80% of its filled states, over all its element's atoms, and its marks are the means around their 10% and 90% points. Its count includes its share of the bonds, so a formally empty shell has one too.", "Energies are from the valence-band top, and states are counted down to −12 eV. A shell may have gaps between its marks, so its centre is a mean and needn't be a level. Weight in a distant band can pull a mark far out, and the centre too.", "The shares of the highest filled and the lowest empty state are means over any states that are degenerate with them. Those within 0.3 eV can differ, since a flatter band nearby can outweigh that state.", "The rest of the states lies in shells that aren't named, such as most elements' outer s, or in no orbital, as between the atoms. Most metals' empty p shells aren't projected on, so their neighbours' counts and shares take in part of that weight.", "These states are calculated without spin–orbit coupling, which would split I 5p.", "The remaining notes are on the crystal's structure and ground state.", "In a crystal of molecules, the gap in r²SCAN+rVV10 was typically 35 to 45% narrower than by G₀W₀ in our tests."], "caution": "Some of these results are doubtful; see the notes after them.", "values": {"filled_shells": {"N 2p": {"electrons_per_atom": 3.4, "centre_eV": -5.18, "lower_mark_eV": -9.6, "upper_mark_eV": -2.2}, "H 1s": {"electrons_per_atom": 0.7, "centre_eV": -6.22, "lower_mark_eV": -10.1, "upper_mark_eV": -3.6}, "Ru 4d": {"electrons_per_atom": 6.8, "centre_eV": -2.54, "lower_mark_eV": -7.1, "upper_mark_eV": -0.1}, "C 2p": {"electrons_per_atom": 2.6, "centre_eV": -5.43, "lower_mark_eV": -9.5, "upper_mark_eV": -1.9}, "O 2p": {"electrons_per_atom": 4.4, "centre_eV": -6.38, "lower_mark_eV": -9.1, "upper_mark_eV": -3.5}, "I 5p": {"electrons_per_atom": 5.0, "centre_eV": -1.44, "lower_mark_eV": -3.8, "upper_mark_eV": -0.3}, "Cl 3p": {"electrons_per_atom": 5.5, "centre_eV": -1.91, "lower_mark_eV": -3.8, "upper_mark_eV": -0.2}}, "shares_within_0.3_eV_of_the_valence_band_top_percent": {"Cl 3p": 44, "Ru 4d": 38, "I 5p": 8, "C 2p": 4, "O 2p": 4, "the rest": 1}, "shares_within_0.3_eV_of_the_conduction_band_bottom_percent": {"C 2p": 48, "I 5p": 24, "N 2p": 17, "Cl 3p": 4, "Ru 4d": 1, "O 2p": 1, "the rest": 4}, "shares_of_the_highest_filled_state_percent": {"Cl 3p": 39, "Ru 4d": 34, "I 5p": 17, "C 2p": 5, "O 2p": 3, "the rest": 1}, "shares_of_the_lowest_empty_state_percent": {"C 2p": 54, "N 2p": 23, "I 5p": 13, "Cl 3p": 3, "O 2p": 2, "Ru 4d": 1, "the rest": 4}}, "structure": {"cell": {"a": 6.629, "b": 9.339, "c": 12.88, "alpha": 71.04, "beta": 80.44, "gamma": 84.08}, "sites": [["N", "2i", 0.0863, 0.2748, 0.1627], ["N", "2i", 0.4081, 0.2022, 0.2701], ["H", "2i", 0.0816, 0.6087, 0.2102], ["H", "2i", 0.1269, 0.7912, 0.9114], ["H", "2i", 0.2288, 0.3447, 0.8826], ["H", "2i", 0.2445, 0.806, 0.5664], ["H", "2i", 0.337, 0.5521, 0.9421], ["H", "2i", 0.3366, 0.5563, 0.2862], ["H", "2i", 0.3787, 0.9624, 0.6582], ["H", "2i", 0.3842, 0.5365, 0.5988], ["Ru", "2i", 0.2757, 0.0717, 0.1942], ["C", "2i", 0.0338, 0.5223, 0.1819], ["C", "2i", 0.0837, 0.7007, 0.8854], ["C", "2i", 0.1298, 0.9645, 0.1343], ["C", "2i", 0.1453, 0.3842, 0.1973], ["C", "2i", 0.1409, 0.452, 0.8689], ["C", "2i", 0.2014, 0.5659, 0.9025], ["C", "2i", 0.3245, 0.3445, 0.2559], ["C", "2i", 0.3653, 0.7589, 0.6168], ["C", "2i", 0.4009, 0.4417, 0.3003], ["C", "2i", 0.4411, 0.8478, 0.6676], ["C", "2i", 0.4437, 0.6108, 0.6347], ["C", "2i", 0.458, 0.9029, 0.2294], ["O", "2i", 0.0308, 0.8936, 0.1067], ["O", "2i", 0.43, 0.2005, 0.7465], ["I", "2i", 0.0085, 0.656, 0.4542], ["Cl", "2i", 0.0578, 0.991, 0.3679], ["Cl", "2i", 0.4913, 0.1941, 0.0251]], "relaxed_in": "r²SCAN+rVV10", "starting_structure": "a measured one from the Crystallography Open Database"}, "ground_state": {"method": "r²SCAN+rVV10", "program": "our DFT code", "energy_above_hull_meV_per_atom": 210, "magnetic_order": "none"}, "notes_on_the_results": {"notes": ["What a shell has below the lowest energy that is counted, as in the 2s bands of N, O and F, is left out, so its count can be short. That limit may run through a band here, so the marks and centres of H 1s may depend on it."]}, "run_times": {"this_property": ["Our DFT code, r²SCAN+rVV10 single point with density of states (56 atoms, 36 k-points, 315-point k-mesh for the density of states): 6.3 min on 16 vCPUs (Intel Xeon)."]}}